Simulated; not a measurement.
{"what": "The passage of one Li atom through monolayer 1H-WSe₂ with one Se vacancy in the upper face.", "series": ["Metals through monolayer 1H-WSe₂ with one Se vacancy in the upper face (the metal changes)", "Li through openings in monolayer 1H-WSe₂ (the opening changes)", "Li through sheets with one chalcogen vacancy in the upper face (the sheet changes)"], "method": "Plane-wave PAW DFT in our DFT code, with a smooth cutoff about 450 eV, Gaussian smearing of 0.01 eV, a dipole correction and a search for lower electronic states at each minimum and top. Structures, and every value that names no other method, are from r²SCAN+rVV10 on Γ alone, at its own lattice constant. The values of HSE06+rVV10, rev-vdW-DF2, RPBE are single points at those structures, and not their own minima or saddles. HSE06's rVV10 has our DFT code's own fitted damping. RPBE has no dispersion. Each value under energies includes the change that r²SCAN+rVV10 gave on a Γ-centred 3×3 k-mesh. The periodic cell is neutral, with one guest, and the sheet free-standing, with no substrate, metal film or field. Energies are static, with no zero-point or thermal terms, and with collinear spin and no spin–orbit coupling.", "search": "The learned potential PET-MAD-S 1.6 proposed the structures: it dropped the atom on up to ten spots of each face (or of one, where they're alike) and put it at 16 random places in the sheet, all within 2.5 Å of the defect's middle, and relaxed 12 ways through, of which 3 had their minima relaxed in DFT. The minima and tops given here were then relaxed in r²SCAN+rVV10, with every atom free and the cell fixed, the tops by a climbing elastic band. The atom was also dropped into the widest channel in r²SCAN+rVV10 itself. The path is the lowest over all those hops, which may be joined through copies by symmetry. Hops that looked far lower than the highest weren't climbed. No path was tried on which the atom stays behind in place of one of the sheet's, so a lower route may exist. The landings and the path were chosen on the coarser k-mesh. In choosing the deepest minimum, one more within 0.15 eV of the lowest was also compared on the finer one.", "lab_check": "The barriers are unchecked, as we found no measured one for a metal's passage through a known opening. Against related measurements, mostly on supported sheets or bulk crystals, r²SCAN+rVV10 missed two of our marks. Taking a top under the free atom's energy plus 0.3 eV as passable, it gave 4 of 5 reported outcomes (3 of them inferred with DFT's help), but not the only one that was blocked, Au at bilayer silica. For K on graphene it gave a binding 46% (0.46 eV) stronger, and a height just over 7% lower, than those on graphite, against marks of 25% and 7%. It met our marks on 6 bond lengths in graphene's holes (1.2% off on average; 4 are EXAFS fits of N-doped carbon powders) and on adatoms' sites and magnetism (5 of 6 right, but not Co's site).", "known_errors": "The search can miss a lower path or minimum. A second one, with other random starts and twice the effort, moved 5 of 58 random cases' barriers by over 0.1 eV: one down by 0.4 eV (53%), and four up by 8 to 14%. Another learned potential led DFT to a barrier over 0.1 eV lower in 2 of 27 (by 4 to 5%), and to such a deeper minimum in 1 of 28 (by 7% of its binding). Cells about twice as large moved 10 barriers by 0.05 eV on average (1.5% of their mean, but 45% of the smallest), and their binding energies by up to 7%, though the cases that depend most on the k-mesh weren't among them. In 4 cases VASP, on the same structures, differed by up to 0.02 eV in the barrier (at most 8%) and up to 0.13 eV in the binding energy (29% of that one).", "definitions": "A minimum counts if the guest has pulled none of the sheet's atoms from its place and lies within 3.3 Å of the defect's axis, or else only where no other was found. A landing is the lowest such one that an atom dropped from that side relaxed into, which can lie within the sheet, or at which the proposed paths stopped at over 2.2 Å from the middle on that side, if the way from there has the same top. A barrier is the path's top over that landing, so it leaves out the energy to get away again afterwards. The binding energy is the free atom's and the empty sheet's, less that of the deepest minimum that counts, which needn't lie on the path. A height is over the sheet's middle plane, as that lies about the atom. The solid metal is bcc Li.", "empty_sheet": {"cell": "W27Se53", "unstrained_lattice_constant_A": 3.299, "faces_are_alike": false, "widest_straight_channel_radius_to_the_nuclei_A": 1.81, "cell_moment_muB": {"r²SCAN+rVV10": 0.0, "HSE06+rVV10": 0.0, "rev-vdW-DF2": 0.0, "RPBE": 0.0}, "highest_filled_and_lowest_empty_level_from_the_upper_vacuum_eV": {"r²SCAN+rVV10": [-5.37, -4.03], "HSE06+rVV10": [-5.6, -3.85]}, "about": "This is the lowest form that was found from starts near the plain cut. One whose atoms have hopped to other sites could be lower.", "largest_move_as_the_opening_relaxed_A": 0.21}, "free_atom_moment_muB": {"r²SCAN+rVV10": 1.0, "HSE06+rVV10": 1.0, "rev-vdW-DF2": 1.0, "RPBE": 1.0}, "energies": {"barrier_from_above_eV": {"r²SCAN+rVV10": 3.83, "HSE06+rVV10": 3.82, "rev-vdW-DF2": 3.73, "RPBE": 3.78}, "barrier_from_below_eV": {"r²SCAN+rVV10": 3.38, "HSE06+rVV10": 3.34, "rev-vdW-DF2": 3.26, "RPBE": 3.26}, "binding_energy_eV": {"r²SCAN+rVV10": 2.35, "HSE06+rVV10": 2.44, "rev-vdW-DF2": 2.15, "RPBE": 1.92}, "top_over_the_free_atom_eV": {"r²SCAN+rVV10": 1.48, "HSE06+rVV10": 1.39, "rev-vdW-DF2": 1.58, "RPBE": 1.86}, "deepest_minimum_over_the_solid_metal_eV": {"r²SCAN+rVV10": -0.72}, "top_over_the_solid_metal_eV": {"r²SCAN+rVV10": 3.1}, "deepest_minimum_over_an_adatom_on_the_perfect_sheet_eV": {"r²SCAN+rVV10": -1.15, "HSE06+rVV10": -1.25, "rev-vdW-DF2": -1.12, "RPBE": -1.24}, "top_over_an_adatom_on_the_perfect_sheet_eV": {"r²SCAN+rVV10": 2.68, "HSE06+rVV10": 2.57, "rev-vdW-DF2": 2.61, "RPBE": 2.55}}, "agreement": {"barrier_from_above": "The 4 functionals span 0.10 eV (3% of r²SCAN+rVV10's value), and agree on the sign.", "binding_energy": "The 4 functionals span 0.52 eV (22% of r²SCAN+rVV10's value), and agree on the sign.", "top_over_the_free_atom": "The 4 functionals span 0.47 eV (32% of r²SCAN+rVV10's value), and agree on the sign."}, "rates": {"about": "log₁₀ of the passages a second of an atom at the upper landing, by Arrhenius's law with an assumed, and not calculated, attempt frequency of 10¹³ per second. It leaves out getting away on the far side, and the atom's leaving by easier ways.", "at_100_C": {"r²SCAN+rVV10": -38.7, "HSE06+rVV10": -38.6, "rev-vdW-DF2": -37.4, "RPBE": -38.1, "spread_in_decades": 1.4}, "at_400_C": {"r²SCAN+rVV10": -15.7, "HSE06+rVV10": -15.6, "rev-vdW-DF2": -14.9, "RPBE": -15.3, "spread_in_decades": 0.7}}, "landing_from_above": {"height_A": 2.35, "nearest_neighbours_A": {"W": [2.9, 2.91, 3.11]}, "guest_hirshfeld_moment_muB": 0.03, "guest_bader_charge_e": 0.91, "largest_move_of_a_sheet_atom_A": 0.1, "cell_moment_muB": {"r²SCAN+rVV10": 1.0, "HSE06+rVV10": 1.0, "rev-vdW-DF2": 1.0, "RPBE": 1.0}, "highest_filled_and_lowest_empty_level_from_the_upper_vacuum_eV": {"r²SCAN+rVV10": [-4.48, -3.82], "HSE06+rVV10": [-4.75, -3.66]}}, "landing_from_below": {"height_A": -3.18, "nearest_neighbours_A": {"Se": [2.46, 2.47, 2.49]}, "guest_hirshfeld_moment_muB": 0.0, "guest_bader_charge_e": 0.9, "largest_move_of_a_sheet_atom_A": 0.11, "cell_moment_muB": {"r²SCAN+rVV10": 1.0, "HSE06+rVV10": 1.0, "rev-vdW-DF2": 1.0, "RPBE": 1.0}, "highest_filled_and_lowest_empty_level_from_the_upper_vacuum_eV": {"r²SCAN+rVV10": [-4.52, -3.86], "HSE06+rVV10": [-4.83, -3.69]}}, "top_of_the_path": {"height_A": -0.46, "nearest_neighbours_A": {"Se": [2.27, 2.27, 2.28], "W": [2.29, 2.29, 2.33]}, "guest_hirshfeld_moment_muB": 0.03, "guest_bader_charge_e": 0.79, "largest_move_of_a_sheet_atom_A": 0.33, "cell_moment_muB": {"r²SCAN+rVV10": 1.0, "HSE06+rVV10": 1.0, "rev-vdW-DF2": 1.0, "RPBE": 1.0}, "highest_filled_and_lowest_empty_level_from_the_upper_vacuum_eV": {"r²SCAN+rVV10": [-4.94, -4.38], "HSE06+rVV10": [-5.23, -4.23]}, "energy_of_bending_the_sheet_alone_eV": 1.93}, "path": {"about": "From above to below, in r²SCAN+rVV10, without the finer mesh. Energies count from the landing from above, and the images' include the smearing's entropy.", "steps": [{"minimum_eV": 0.0, "height_A": 2.35, "nearest_neighbours_A": {"W": [2.9, 2.91, 3.11]}}, {"hop": "not climbed, as it looked far lower than the highest"}, {"minimum_eV": 0.65, "height_A": 3.32, "nearest_neighbours_A": {"Se": [2.53, 2.53, 2.55]}}, {"hop": "climbed", "top_eV": "at one of its ends", "images_height_A": [3.32, 3.32, 3.3, 3.29, 3.29, 3.28, 3.28, 3.27, 3.28], "images_eV": [0.65, 0.65, 0.65, 0.66, 0.66, 0.67, 0.67, 0.67, 0.67], "images_cell_moment_muB": [1.0, 1.0, 1.0, 1.0, 1.0, 1.0, 1.0, 1.0, 1.0]}, {"minimum_eV": 0.67, "height_A": 3.28, "nearest_neighbours_A": {"Se": [2.52, 2.52, 2.53]}}, {"hop": "climbed", "top_eV": 3.8, "images_height_A": [3.28, 2.17, 1.29, 0.29, -0.46, -1.21, -1.81, -2.66, -3.31], "images_eV": [0.67, 1.54, 2.88, 3.71, 3.8, 3.05, 2.04, 1.0, 0.67], "images_cell_moment_muB": [1.0, 1.0, 1.0, 1.0, 1.0, 1.0, 1.0, 1.0, 1.0]}, {"minimum_eV": 0.67, "height_A": -3.31, "nearest_neighbours_A": {"Se": [2.51, 2.55, 2.55]}}, {"hop": "not climbed, as it looked far lower than the highest"}, {"minimum_eV": 0.45, "height_A": -3.18, "nearest_neighbours_A": {"Se": [2.46, 2.47, 2.49]}}], "crosses_this_far_from_the_axis_A": 3.7, "higher_paths_tops_eV": [4.11]}, "structures": {"about": "Cartesian positions in Å, from r²SCAN+rVV10, of the guest and of 24 of the sheet's atoms about its way.", "cell": [[14.846, 8.572, 0.0], [-14.846, 8.572, 0.0], [0.0, 0.0, 17.0]], "empty": ["W 1.53 0.88 -0.10", "Se 3.18 0.00 1.62", "Se 3.28 0.02 -1.70", "Se -4.93 2.85 1.68", "Se -4.95 2.86 -1.65", "W -1.53 0.88 -0.10", "Se 0.00 0.00 -1.87", "W -3.29 3.78 0.00", "Se -1.59 2.75 1.62", "Se -1.66 2.83 -1.70", "W 0.00 3.77 -0.04", "Se 1.59 2.75 1.62", "Se 1.66 2.83 -1.70", "Se 0.00 5.66 1.66", "W -3.27 -1.89 -0.04", "Se -1.59 -2.75 1.62", "Se -1.62 -2.85 -1.70", "W 0.00 -1.77 -0.10", "Se 1.59 -2.75 1.62", "Se 1.62 -2.85 -1.70", "Se -4.90 -2.83 1.66", "W -4.92 0.96 0.00", "Se -3.18 0.00 1.62", "Se -3.28 0.02 -1.70"], "landing_from_above": ["Li -0.01 0.36 2.22", "W 1.63 0.86 -0.13", "Se 3.23 -0.01 1.63", "Se 3.33 0.00 -1.73", "Se -4.94 2.84 1.67", "Se -4.96 2.86 -1.66", "W -1.63 0.87 -0.13", "Se 0.00 0.02 -1.84", "W -3.29 3.78 0.00", "Se -1.61 2.74 1.61", "Se -1.66 2.86 -1.71", "W 0.00 3.77 -0.03", "Se 1.60 2.74 1.61", "Se 1.66 2.85 -1.71", "Se 0.00 5.66 1.67", "W -3.29 -1.88 -0.04", "Se -1.60 -2.74 1.63", "Se -1.62 -2.84 -1.68", "W 0.01 -1.74 -0.07", "Se 1.61 -2.74 1.63", "Se 1.62 -2.84 -1.68", "Se -4.92 -2.84 1.66", "W -4.94 0.95 -0.01", "Se -3.23 -0.01 1.63", "Se -3.34 0.00 -1.74"], "landing_from_below": ["Li -1.71 0.98 -3.29", "W 1.50 0.87 -0.08", "Se 3.16 -0.01 1.63", "Se 3.28 0.02 -1.68", "Se -4.93 2.85 1.67", "Se -4.97 2.87 -1.67", "W -1.53 0.98 -0.15", "Se 0.02 -0.04 -1.88", "W -3.30 3.80 -0.01", "Se -1.60 2.78 1.60", "Se -1.67 2.93 -1.74", "W 0.00 3.79 -0.05", "Se 1.57 2.75 1.62", "Se 1.67 2.83 -1.69", "Se 0.00 5.67 1.66", "W -3.26 -1.91 -0.04", "Se -1.56 -2.76 1.60", "Se -1.64 -2.88 -1.72", "W 0.05 -1.84 -0.14", "Se 1.60 -2.77 1.63", "Se 1.66 -2.90 -1.73", "Se -4.89 -2.83 1.67", "W -4.94 0.97 -0.01", "Se -3.15 0.03 1.57", "Se -3.33 -0.01 -1.71"], "top_of_the_path": ["Li -3.26 1.88 -0.52", "W 1.58 0.87 -0.14", "Se 3.19 -0.01 1.61", "Se 3.34 0.01 -1.72", "Se -4.87 2.81 1.55", "Se -4.97 2.87 -1.65", "W -1.27 0.73 -0.08", "Se 0.11 -0.07 -1.97", "W -3.24 4.11 -0.02", "Se -1.61 2.76 1.54", "Se -1.58 2.86 -1.69", "W 0.04 3.80 -0.03", "Se 1.60 2.73 1.62", "Se 1.69 2.85 -1.71", "Se -0.01 5.68 1.67", "W -3.27 -1.93 -0.03", "Se -1.57 -2.75 1.62", "Se -1.62 -2.89 -1.71", "W 0.04 -1.81 -0.14", "Se 1.60 -2.76 1.61", "Se 1.66 -2.89 -1.72", "Se -4.93 -2.83 1.67", "W -5.18 0.75 -0.02", "Se -3.20 0.01 1.54", "Se -3.27 -0.07 -1.69"]}, "notes_on_the_results": {"doubts": ["The path crosses the sheet about 3.7 Å from the defect's middle, and so beside the opening."]}, "run_times": ["relaxation with r²SCAN+rVV10 in our DFT code (3 atoms): 8 s on 8 vCPUs (AMD EPYC).", "starting structures, relaxed by the learned potential PET-MAD-S 1.6 (80 atoms): 46 s on 4 vCPUs (AMD EPYC).", "r²SCAN+rVV10 relaxations in our DFT code, with searches for lower electronic states, 23 runs (80 to 81 atoms): 137 to 446 s each on 16 vCPUs (AMD EPYC).", "a search for resting places and paths, by the learned potential PET-MAD-S 1.6 (81 atoms): 1,320 s on 8 vCPUs (AMD EPYC).", "r²SCAN+rVV10 climbing elastic band in our DFT code, with a search for lower electronic states at its top, 5 runs (81 atoms): 1,511 to 2,383 s each on 16 vCPUs (AMD EPYC).", "single points in our DFT code, with searches for lower electronic states, by r²SCAN+rVV10, rev-vdW-DF2, RPBE, 6 runs (1 to 81 atoms): 48 to 1,519 s each on 16 vCPUs (AMD EPYC, Intel Xeon, Intel Xeon 6975P-C).", "HSE06+rVV10 single point in our DFT code, started from r²SCAN+rVV10's, with searches for lower electronic states, 4 runs (1 to 81 atoms): 12 to 41 s each on one H200.", "single points in our DFT code, with searches for lower electronic states, by r²SCAN+rVV10 (80 atoms): 299 s on 16 vCPUs (AMD EPYC).", "HSE06+rVV10 single point in our DFT code, started from r²SCAN+rVV10's, with searches for lower electronic states (80 atoms): 42 s on one H100.", "r²SCAN+rVV10 relaxation of the solid metal in our DFT code (1 atoms): 15 s on 8 vCPUs (AMD EPYC)."]}